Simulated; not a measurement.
{"formula": "Ta4NbB6", "space_group": "Cmmm", "property": "orbital make-up of the electronic states", "method": {"name": "r²SCAN, with Löwdin's projections of the states", "program": "our DFT code", "known_error": "In our tests on 61 crystals, our DFT code and VASP agreed within 0.05 eV on a centre and 1 point on a share nine times in ten, but another choice of orbitals often changes a share by 10 to 60% of itself, and typically moves a centre by 0.1 eV, or by 0.3 for an early metal's d and 0.7 for a metal's p."}, "notes": ["Our DFT code projects the states on free atoms' orbitals, made orthogonal by Löwdin's method, and our own script averages over energy, so counts and shares are approximate.", "A shell's centre is the mean energy of the middle 80% of its filled states, over all its element's atoms, and its marks are the means around their 10% and 90% points. Its count includes its share of the bonds, so a formally empty shell has one too.", "Energies are from the Fermi level, and states are counted down to −17 eV. A shell may have gaps between its marks, so its centre is a mean and needn't be a level. Weight in a distant band can pull a mark far out, and the centre too.", "Densities of states are of both spins, and are converged to about 5%, except beside narrow peaks and in dips. Those at the Fermi level are averaged over about 0.1 eV, so beside a steep edge they take in its tail.", "The rest of the states lies in shells that aren't named, such as most elements' outer s, or in no orbital, as between the atoms. Most metals' empty p shells aren't projected on, so their neighbours' counts and shares take in part of that weight.", "These states are calculated without spin–orbit coupling, which would split Ta 5d."], "values": {"filled_shells": {"Ta 5d": {"electrons_per_atom": 3.9, "centre_eV": -3.67, "lower_mark_eV": -7.9, "upper_mark_eV": -1.2}, "Nb 4d": {"electrons_per_atom": 4.1, "centre_eV": -4.43, "lower_mark_eV": -9.9, "upper_mark_eV": -1.2}, "B 2p": {"electrons_per_atom": 2.5, "centre_eV": -5.38, "lower_mark_eV": -9.8, "upper_mark_eV": -2.8}}, "states_at_the_fermi_level_per_eV_per_atom": 0.23, "mean_states_per_eV_per_atom_in_ranges_from_the_fermi_level": {"−1.5 to 0 eV": 0.18, "−0.3 to 0 eV": 0.22, "0 to 0.3 eV": 0.27, "0 to 1.5 eV": 0.33}, "shares_at_the_fermi_level_percent": {"Ta 5d": 62, "Nb 4d": 20, "B 2p": 14, "the rest": 3}, "states_at_the_fermi_level_per_eV_per_atom_of_its_element": {"Ta 5d": 0.4, "Nb 4d": 0.51, "B 2p": 0.061}}, "structure": {"cell": {"a": 3.144, "b": 22.674, "c": 3.294}, "sites": [["Ta", "4i", 0, 0.3855, 0], ["Ta", "4j", 0, 0.1944, 0.5], ["Nb", "2a", 0, 0, 0], ["B", "4i", 0, 0.2734, 0], ["B", "4j", 0, 0.0828, 0.5], ["B", "4j", 0, 0.4602, 0.5]], "relaxed_in": "r²SCAN", "starting_structure": "a calculated one, made by putting other elements into a structure from the Materials Project or the Crystallography Open Database and relaxing it with the learned potential PET-OMat"}, "ground_state": {"method": "r²SCAN", "program": "our DFT code", "energy_above_hull_meV_per_atom": 0, "magnetic_order": "none"}, "notes_on_the_results": {"notes": ["Within 1.5 eV of the Fermi level the density of states, per eV and atom and averaged over about 0.1 eV, is highest (0.39) at +1.35 eV. Within 1.5 eV of the Fermi level it is lowest (0.13) at −0.80 eV."]}, "run_times": {"this_property": ["Our DFT code, r²SCAN single point with density of states (11 atoms, 11×11×11 k-mesh, 8,820-point k-mesh for the density of states): 44 s on 16 vCPUs (AMD EPYC)."]}}